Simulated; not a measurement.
{"formula": "Mg2Si", "space_group": "Fm-3m", "property": "relaxed structure and ground state", "method": {"name": "B3LYP", "program": "dft", "in_general": "The crystal is relaxed with density functional theory in a plane-wave PAW code, using B3LYP, a hybrid functional that was fitted to molecules, with a fifth of exact exchange, with spin. DFT starts from a learned potential's guess (PET-MAD or PET-OMat) where that lies near the starting structure, and from the starting structure too where the guess goes far. A few collinear magnetic orders are tried wherever a moment survives, and the relaxation keeps the starting symmetry unless such an order lowers it. All this is at 0 K, for perfectly ordered crystals, without zero-point energy, spin–orbit coupling, a Hubbard U or long-range dispersion forces. Here r²SCAN relaxes each crystal first and searches its magnetic orders. B3LYP then relaxes it again on a coarser k-mesh, and its energy is corrected to the usual mesh by the change that r²SCAN shows between the two. In HSE06, where we tested it, that leaves an error of about 2 meV per atom in an insulator, and up to 20 in a metal. Where both functionals give a crystal no moments and a gap of over 0.15 eV, and r²SCAN shows that the coarser mesh displaces its structure, that is corrected in the same way."}, "values": {"volume_Å3_per_atom": 21.47, "density_g_per_cm3": 1.98, "formation_energy_eV_per_atom": -0.272, "band_gap_eV": 1.27, "least_direct_gap_eV": 2.93, "magnetic_order": "none"}, "structure": {"cell": {"a": 6.363}, "sites": [["Mg", "8c", 0.25, 0.25, 0.25], ["Si", "4a", 0, 0, 0]], "relaxed_in": "B3LYP", "starting_structure": "a measured one from the Crystallography Open Database", "before_relaxation": {"space_group": "Fm-3m", "cell": {"a": 6.35}, "sites": [["Mg", "8c", 0.25, 0.25, 0.25], ["Si", "4a", 0, 0, 0]]}}, "measured": ["Measured at an unlisted temperature: a = 6.350 Å (Zeitschrift für Metallkunde 66, 605, 1975; COD 1537740). The relaxed volume is 0.6% larger."], "notes_on_the_results": {"notes": ["Relaxed Mg₂Si: space group Fm-3m, 3 atoms in the primitive cell, 21.47 Å³ per atom, 1.98 g/cm³", "Neighbours: Mg has 4 Si at 2.76 Å and 6 Mg at 3.18 Å. Si has 8 Mg at 2.76 Å [cube].", "Formation energy: −0.272 eV per atom, from hcp Mg (space group P6_3/mmc) and Si (space group Fd-3m).", "Magnetism: no moments.", "r²SCAN had relaxed the crystal to 21.22 Å³ per atom.", "Band gap (B3LYP): 1.27 eV, indirect, from Γ to X. The least direct gap is 2.93 eV, at Γ. On this structure r²SCAN's gap is 0.46 eV, and its least direct gap is 2.43 eV."]}, "run_times": {"this_calculation": ["r²SCAN single point, 4 runs (3 atoms): from 1 s (864 k-points) to 2 s (9×9×9 k-mesh) on 4 vCPUs, summing to 6 s.", "r²SCAN relaxation (3 atoms, 7×7×7 k-mesh, 4 steps): 2 s on 4 vCPUs (Intel Xeon 6975P-C).", "B3LYP relaxation (3 atoms, 5×5×5 k-mesh, 4 steps): 23 s on 16 vCPUs (Intel Xeon).", "r²SCAN single point with band energies, 4 runs (3 atoms, 7×7×7 k-mesh): from 1 s (bands at 72 k-points) to 2 s (bands at 4 k-points) on 4 vCPUs (Intel Xeon), summing to 6 s.", "B3LYP single point (3 atoms, 6×6×6 k-mesh): 3 s on 16 vCPUs (Intel Xeon).", "B3LYP single point with band energies (3 atoms, 6×6×6 k-mesh, bands at 1 k-point): 4 s on 16 vCPUs (Intel Xeon).", "Together these used 8.9 vCPU-minutes."]}}